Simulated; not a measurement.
{"film": "amorphous Sn–Zn oxide (Sn:Zn = 1:2)", "defect": "an oxygen vacancy", "series": "Oxygen vacancies in amorphous Sn–Zn oxide (Sn:Zn = 1:2), from site to site", "method": "Plane-wave PAW DFT in our DFT code, at the one k-point (¼, ¼, ¼) and at the film's own fixed lattice. r²SCAN found the structures, with the middle of a smooth cutoff at 330 eV in the searches and then at 540 eV. HSE06, DD-PBE0 and HISS are single points at those structures, at 510 eV. DD-PBE0 has 1/ε∞ = 0.269 of exact exchange, by the film's calculated ε∞, and HISS is a double range-separated hybrid. An even number of electrons was relaxed without spin, and then tested for a lower magnetic state in r²SCAN, but in the hybrids only at saddles with a narrow gap. \"HSE06, relaxed\" is no single point, but has each structure converged again in HSE06. At each charge DFT relaxed starting structures about the site, and for a full shell that stayed there a learned potential proposed more. The lowest form at the site was taken, which needn't be the lowest in the cell. Where hops were searched, it then settled, step by step, into any lower minimum that it reaches with its electrons kept, either over less than 0.2 eV or, if that minimum is no hop away, by a way no higher than its lowest hop. Values are for the settled form unless they say otherwise. A vacancy lies at that O site of the perfect film which is left over when all O are matched to those by the least movement, so it can move while trapped electrons stay on some of the same metals. An ionised one often settles at another site, and its main level then includes that move. Annealing, which wasn't done, would let an ionised one find lower sites and the glass close up further about it, and so raise its levels. Where no other start held two electrons, some moved metals or an O by 1 to 3 Å to make room for them, and how fast such a form arises is unknown. A formation energy has the Fermi level at the conduction edge, counts O from ½O₂ and H from ½H₂ at rest, and has Kumagai and Oba's correction for a charge's images. A level (q/q′) is the Fermi level at which those charges tie. Levels are counted from the same method's conduction edge in the perfect cell, with its atoms at rest, so a negative one is in the gap and a positive one in the band. That edge is at Γ, from a 2×2×2 mesh. Electrons that spread over more than a quarter of the atoms are the band's, and give no value. Atoms' shares and charges, lengths and harmonic wavenumbers are r²SCAN's. A free energy adds the ideal gas and three modes for each atom that comes or goes, and no other change in the film's vibrations or edges. To see whether the glass itself had relaxed, each full shell's form was undone, with any missing O put back in the best of up to 25 holes. A form one hop away wasn't, and may include such a gain. It's the end of one of the lowest few hops, and others may end lower. A metal counts as bonded to O and to H within 2.6 and 2.35 Å for Sn and 2.5 and 2.25 Å for Zn. A bond to O is broken or made if it passes that by 0.15 Å on both sides. Coordinates are in Å from the O, the vacant site, the H or the middle of two H.", "film's_making": "The film is modelled by 6 cubic and periodic cells of 154 atoms, with no surface and no hydrogen of their own. They're fully oxidised (Sn at +4, Zn at +2), so no cation dopes them, and they have no carriers. A learned potential cooled each from a melt, at 30 K/ps from 1,900 to 700 K, at no pressure. Its cations began mixed at random, and cells so small can't show whether they would separate. 1 more of this film's cells was dropped for beginning to crystallise. r²SCAN relaxed the cells to zero pressure, though a cube keeps a shear stress, mostly of 1 to 2 GPa, and aged them: it put a vacancy (neutral, and +2) or a proton at each O, or a hydride beside each metal atom, relaxed, undid that and relaxed again, and kept forms that were over 0.04 eV lower with no O–O or metal–metal bond. A wider search can still find lower ones. A sputtered or ALD film isn't made so, and its structure may differ.", "known_errors": "A random sample of defects was repeated, across some tens of amorphous oxides of In or Sn with various other cations. At the same structures, 34 r²SCAN levels differed in VASP by 0.03 eV, and 70 formation energies by 0.05 (root mean squares; 2 and 4% of the gap). From each method's conduction edge, 136 levels lay on average 0.53 eV higher in r²SCAN than in the RPA with G₀W₀'s edge, and 0.38 higher in HSE06 (20 and 14% of G₀W₀'s gap). DD-PBE0's and HISS's differed from the RPA's by 2 and 4% of it (root mean squares), though their gaps are 19 and 23% wider. None of those was a one-electron level, or that of a hydroxyl's own search. The following tests are of the same methods in amorphous In–Ga–Zn oxides, and not in this film. At 34 sites r²SCAN's search was repeated with twice the effort and another seed. Of their 60 forms, 49 kept their energy within 0.05 eV. Seven came out lower, by up to 0.4 eV (about 30% of r²SCAN's gap), and four higher, by up to 0.75. Forms in five compositions were relaxed again in cells eight times as large, in r²SCAN at the lower cutoff and with no new search. Some bare vacancies then gave their electrons to the band, and fell by 0.4 to 1.5 eV (30% of r²SCAN's gap or more), so the small cell can hold forms that a film wouldn't. They were all three neutral ones whose filled level lay within 0.3 eV of the conduction edge, three of 13 from there to 0.7, and seven of nine at +1 within 0.6, but none of 13 deeper forms. With electrons kept at the defect, 39 levels moved by 0.05 eV (root mean square; 4% of that gap), and 81 formation energies by 0.06, but 20 others, in which more than five atoms move over 0.5 Å, by 0.18 (15%). Where the ionised vacancy barely stays at its site, how far it settles depends on the search. ", "lab_check": "Nothing that this method gives for defects in this film has been checked against measurements. Against six measured amorphous oxides with Sn or Mg, HSE06's gaps were on average 31% too narrow, and HISS's and DD-PBE0's 12 and 15% off (root mean squares). What follows is of the same method in oxides of In, Ga and Zn alone. We found no measured thermodynamic level or formation energy of this defect in an amorphous film, so those and their trends with composition are unchecked. In crystalline ZnO, each method makes the vacancy deep, with no stable +1 charge, as is observed. Its filled level's depth there was 32% (1.0 eV) less than its absorption peak's energy in HSE06, which misses our bar of 0.8 eV, and 9 to 11% less in DD-PBE0 and HISS. With no bar set, 53 neutral vacancies' filled levels in amorphous InGaZnO₄ were compared with the mean optical depths of states in two sorts of transistor, which were put down to vacancies only by comparison with DFT. On average HSE06's were 17 and 31% too shallow, DD-PBE0's 36 and 13% too deep, and HISS's within 15%. HSE06's gap of amorphous InGaZnO₄ is 21% under measured ones, and DD-PBE0's and HISS's are 8 to 9% over.", "cell": {"atoms": "Sn22 Zn44 O88", "side_Å": 12.62, "film's_density_g/cm³": 5.98}, "site": "cell 5, site 130 (Sn2Zn), an O that was chosen at random, apart from its cell's others", "that_O_in_the_perfect_film": {"its_metals_(and_how_many_O_each_has)": "Sn at 1.99 Å (5 O), Sn at 2.03 Å (6 O), Zn at 2.03 Å (5 O)", "Bader_charge_e": -1.28, "electron's_potential_energy_over_the_mean_at_O_eV": -0.15, "atoms_within_3.5_Å_xyz": "O 0.00 0.00 0.00; Sn -1.34 -1.35 -0.57; Sn -0.24 2.01 0.09; Zn 1.18 -0.35 1.62; O 1.39 1.89 1.27; O -2.86 -0.09 -0.10; O -0.48 -0.76 2.74; O 0.10 -2.73 -1.01; O -1.45 1.99 -1.56; O 2.25 -0.85 -1.68; O -1.66 2.16 1.53; O 2.30 -1.87 1.09; O 1.61 2.26 -1.61; O -2.26 -2.47 0.86"}, "cell's_gap_eV": {"r²SCAN": 1.12, "HSE06": 2.26, "DD-PBE0": 3.14, "HISS": 3.18, "HSE06, relaxed": 2.33}, "calculated_static_permittivity_in_the_correction": 14.5, "charges": [{"charge": "+2", "starting_structures": "29, of which 4 went to another place or bonding", "film's_change": {"furthest_move": "Sn by 0.60 Å", "move_over_0.5_Å": "1 Sn"}, "atoms_within_3.5_Å_xyz": "Zn 1.31 -0.40 1.84; Sn -0.13 2.29 0.10; O 1.36 1.63 1.25; Sn -1.70 -1.80 -0.76; O -2.60 -0.16 -0.08; O 0.09 -2.55 -0.96; O 2.18 -0.75 -1.59; O -0.44 -0.71 2.70; O -1.32 2.00 -1.50; O -1.57 2.22 1.49; O 1.58 2.28 -1.49; O 2.30 -1.84 1.10", "formation_energy_eV": {"r²SCAN": 4.49, "HSE06": 4.84, "DD-PBE0": 5.66, "HISS": 6.01, "HSE06, relaxed": 4.91}, "of_which_the_images'_correction_in_r²SCAN_eV": 0.48, "a_lower_form_one_hop_away": {"hop": "the vacancy moves", "barrier_in_r²SCAN_eV": 0.38, "formation_energy_eV": {"r²SCAN": 2.65, "HSE06": 2.95, "DD-PBE0": 3.75, "HISS": 3.95, "HSE06, relaxed": 3.04}}}, {"charge": "+1", "starting_structures": "3", "trapped_electrons": {"of_the_highest_filled_level": "Sn with 4 O has 27% (and gains 0.58 e), Sn with 5 O has 5% (and gains 0.17 e)", "closest_of_those_metals": "Sn–Sn at 3.70 Å, against 3.60 in the perfect film"}, "film's_change": {"furthest_move": "O by 0.25 Å"}, "trapped_electrons'_Kohn–Sham_level_eV": {"r²SCAN": -0.99, "HSE06": -1.7, "DD-PBE0": -2.52, "HISS": -2.34, "HSE06, relaxed": -1.64}, "formation_energy_eV": {"r²SCAN": 4.09, "HSE06": 4.24, "DD-PBE0": 4.69, "HISS": 5.09, "HSE06, relaxed": 4.29}, "of_which_the_images'_correction_in_r²SCAN_eV": 0.12}, {"charge": "0", "starting_structures": "29", "trapped_electrons": {"of_the_highest_filled_level": "Sn with 4 O has 17% (and gains 0.79 e), Sn with 5 O has 9% (and gains 0.40 e)", "closest_of_those_metals": "Sn–Sn at 3.14 Å, against 3.60 in the perfect film"}, "film's_change": {"furthest_move": "Sn by 0.30 Å"}, "atoms_within_3.5_Å_xyz": "Sn -1.18 -1.09 -0.52; Sn -0.32 1.88 0.02; Zn 1.32 -0.34 1.74; O 1.34 1.68 1.21; O -0.42 -0.70 2.68; O 2.18 -0.81 -1.61; O 0.11 -2.69 -1.01; O -2.91 -0.01 -0.10; O -1.51 1.97 -1.65; O -1.67 2.15 1.50; O 2.30 -1.86 1.08; O 1.61 2.22 -1.65; O -2.22 -2.36 0.82; O -2.12 -1.45 -2.30", "trapped_electrons'_Kohn–Sham_level_eV": {"r²SCAN": -0.98, "HSE06": -1.7, "DD-PBE0": -2.52, "HISS": -2.29, "HSE06, relaxed": -1.77}, "formation_energy_eV": {"r²SCAN": 3.47, "HSE06": 3.31, "DD-PBE0": 3.37, "HISS": 3.79, "HSE06, relaxed": 3.31}, "a_lower_form_one_hop_away": {"hop": "the vacancy moves", "barrier_in_r²SCAN_eV": 1.4, "formation_energy_eV": {"r²SCAN": 2.46, "HSE06": 2.28, "DD-PBE0": 2.32, "HISS": 2.61, "HSE06, relaxed": 2.28}}}], "level_(+2/0)_from_the_conduction_edge_eV": {"r²SCAN": -0.51, "HSE06": -0.76, "DD-PBE0": -1.14, "HISS": -1.11, "HSE06, relaxed": -0.8}, "that_level_with_the_lower_forms_one_hop_away_eV": {"r²SCAN": -0.09, "HSE06": -0.33, "DD-PBE0": -0.72, "HISS": -0.67, "HSE06, relaxed": -0.38}, "stable_charge_at_the_conduction_edge,_before_any_hop": {"r²SCAN": "0", "HSE06": "0", "DD-PBE0": "0", "HISS": "0", "HSE06, relaxed": "0"}, "those_methods_agree_on_it": true, "levels_with_every_charge_at_the_chosen_site_eV": {"(+2/+1)": {"r²SCAN": -0.4, "HSE06": -0.59, "DD-PBE0": -0.97, "HISS": -0.92, "HSE06, relaxed": -0.63}, "(+1/0)": {"r²SCAN": -0.62, "HSE06": -0.93, "DD-PBE0": -1.32, "HISS": -1.3, "HSE06, relaxed": -0.97}}, "correlation_energy_U_there,_the_second_electron's_level_less_the_first's_eV": {"r²SCAN": -0.23, "HSE06": -0.34, "DD-PBE0": -0.35, "HISS": -0.38, "HSE06, relaxed": -0.34}, "note_on_the_runs": "A run of rough relaxations has up to four, with the time of all and the steps of the longest.", "run_times": ["rough r²SCAN relaxations of a search, in our DFT code, 22 runs (153 to 154 atoms): 72 to 711 s each on 4 vCPUs (AMD EPYC, Intel Xeon).", "relaxations with a learned potential, and not DFT, 2 runs (153 atoms): 5 s each on one shared H100.", "r²SCAN relaxation and single point, in our DFT code, 4 runs (153 to 154 atoms): 151 to 396 s each on 8 vCPUs (AMD EPYC, Intel Xeon).", "single points in HSE06, DD-PBE0, HISS, with the search for lower states, in our DFT code, 4 runs (153 to 154 atoms): 34 to 122 s each on one H100.", "HSE06 relaxation and single point, in our DFT code, 4 runs (153 to 154 atoms): 19 to 51 s each on one H100.", "the molecule O₂ in each method, in our DFT code (2 atoms): 188 s on 8 vCPUs (Intel Xeon).", "r²SCAN force constants by finite differences, in our DFT code (154 atoms): 214 s on 8 vCPUs (AMD EPYC).", "single points in r²SCAN, HSE06, DD-PBE0, HISS, with the search for lower states, in our DFT code (154 atoms): 103 s on one H100.", "single points in HSE06, with the search for lower states, in our DFT code (154 atoms): 34 s on one H100."]}